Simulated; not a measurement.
{"formula": "Mg2Au8In", "space_group": "Immm", "property": "orbital make-up of the electronic states", "method": {"name": "r²SCAN, with Löwdin's projections of the states", "program": "our DFT code", "known_error": "In our tests on 61 crystals, our DFT code and VASP agreed within 0.05 eV on a centre and 1 point on a share nine times in ten, but another choice of orbitals often changes a share by 10 to 60% of itself, and typically moves a centre by 0.1 eV, or by 0.3 for an early metal's d and 0.7 for a metal's p."}, "notes": ["Our DFT code projects the states on free atoms' orbitals, made orthogonal by Löwdin's method, and our own script averages over energy, so counts and shares are approximate.", "A shell's centre is the mean energy of the middle 80% of its filled states, over all its element's atoms, and its marks are the means around their 10% and 90% points. Its count includes its share of the bonds, so a formally empty shell has one too.", "Energies are from the Fermi level, and states are counted down to −12 eV, or −17 for In 5s and In 5p. A shell may have gaps between its marks, so its centre is a mean and needn't be a level. Weight in a distant band can pull a mark far out, and the centre too.", "Densities of states are of both spins, and are converged to about 5%, except beside narrow peaks and in dips. Those at the Fermi level are averaged over about 0.1 eV, so beside a steep edge they take in its tail.", "These states are calculated without spin–orbit coupling, which would split Au 5d and In 5p."], "caution": "Some of these results are doubtful; see the notes after them.", "values": {"filled_shells": {"Au 5d": {"electrons_per_atom": 9.8, "centre_eV": -4.6, "lower_mark_eV": -6.2, "upper_mark_eV": -2.9}, "In 5s": {"electrons_per_atom": 1.3, "centre_eV": -6.5, "lower_mark_eV": -9.2, "upper_mark_eV": -1.4}, "In 5p": {"electrons_per_atom": 2.7, "centre_eV": -3.98, "lower_mark_eV": -7.4, "upper_mark_eV": -0.6}}, "states_at_the_fermi_level_per_eV_per_atom": 0.26, "mean_states_per_eV_per_atom_in_ranges_from_the_fermi_level": {"−1.5 to 0 eV": 0.29, "−0.3 to 0 eV": 0.27, "0 to 0.3 eV": 0.26, "0 to 1.5 eV": 0.25}, "shares_at_the_fermi_level_percent": {"Au 5d": 16, "In 5p": 15, "In 5s": 3, "the rest": 65}, "states_at_the_fermi_level_per_eV_per_atom_of_its_element": {"Au 5d": 0.059, "In 5s": 0.091, "In 5p": 0.44}}, "structure": {"cell": {"a": 4.508, "b": 6.791, "c": 13.112}, "sites": [["Mg", "4i", 0, 0, 0.1958], ["Au", "4g", 0, 0.209, 0], ["Au", "4j", 0.5, 0, 0.3311], ["Au", "8l", 0, 0.29, 0.3567], ["In", "2c", 0.5, 0.5, 0]], "relaxed_in": "r²SCAN", "starting_structure": "a calculated one from the Alexandria database"}, "ground_state": {"method": "r²SCAN", "program": "our DFT code", "energy_above_hull_meV_per_atom": 51, "magnetic_order": "none"}, "notes_on_the_results": {"notes": ["Within 1.5 eV of the Fermi level the density of states, per eV and atom and averaged over about 0.1 eV, is highest (0.34) at the lower end of that range. Within 1.5 eV of the Fermi level it is lowest (0.22) at +1.25 eV.", "The rest of the states lies in shells that aren't named, such as most elements' outer s, or in no orbital, as between the atoms. At the Fermi level it is so large that the named shells are a poor description. Most metals' empty p shells aren't projected on, so their neighbours' counts and shares take in part of that weight."]}, "run_times": {"this_property": ["Our DFT code, r²SCAN single point with density of states (11 atoms, 8×8×8 k-mesh, 16×16×16 k-mesh for the density of states): 56 s on 16 vCPUs (AMD EPYC)."]}}